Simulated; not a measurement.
{"material": "amorphous Mg₀.₉Sr₀.₁O₀.₇₃N₀.₁₈ on GaN", "family": "amorphous insulators on GaN and silicon carbide", "design": {"channel": "GaN", "host": "Mg", "guest": "Sr", "share": 0.1, "nitrogen": 0.2}, "what": "one periodic stack of amorphous Mg₀.₉Sr₀.₁O₀.₇₃N₀.₁₈ and GaN(0001), with two interfaces", "formula": "Ga120Mg63Sr7H18N134O58", "method": "Quenched from the melt with the learned potential PET-MAD, and partly relaxed in r²SCAN with the channel's inner planes held. The barriers use this stack's line-up, HSE06 edges for the channel, and dielectric-dependent PBE0 edges for the vibrating glass. The channel is two mirrored halves, whose backs are capped with hydrogen and face each other across a gap.", "check_against_measurements": {"summary": "Barriers for holes were compared with 18 photoemission values from three groups, mostly of simple oxides on GaN. A change of insulator within one group's values was 0.63 eV off, against 1.03 eV for predicting no change, but among the metal oxides alone it was hardly better than predicting no change. Barriers for electrons failed the same check (1.6 eV off, no better than no change), and oxynitrides, the interface's own dipole and the other properties are unchecked.", "properties": {"barrier for holes": {"bar": "missed, with an error in a change of 0.63 eV, where 0.5 was allowed and predicting no change gives 1.03", "least_change_taken_as_resolved": "0.65 eV"}}, "failed": {"barrier for electrons": "an error in a change of 1.63 eV, against a bar of 0.50 and 1.60 for predicting no change"}}, "known_limit": "Against 12 measured cases on GaN and SiC, ten of this method's conduction edges were within about 0.8 eV, as often high as low. MgO's was about 3 eV too low, and that of an oxide of Al and Ti 1.5 eV too high. So a change in the barrier for electrons between insulators was no better than predicting none.", "caveats": ["By our own rule, a cell is partly crystallised if its cations' strongest Bragg peak is over half a perfect crystal's. Glassy ones have 0.15 to 0.4 of it, and some lie between.", "The hybrid's gaps of these glasses can miss those of real films by about 2 eV either way. Silica's is 9.9 eV against a measured 8.9 (Afanas'ev and Stesmans, 2000), and MgO's barriers on GaN are 2.3 eV for holes and 0.1 for electrons, against a measured 1.2 and 2.8 (Supardan and colleagues, 2019)."], "why_null": "On GaN, this method put the conduction edge about 3 eV too low for MgO, and 1.5 eV too high for an oxide of Al and Ti, so it gives no barrier for electrons for insulators like those.", "against_photoemission": "This very pair wasn't compared. In the check's MgO on GaN, the insulator's conduction edge over the channel's valence edge is 2.91 eV below one group's measured value, and the barrier for holes is 1.12 eV above one group's measured value. Nitrogen moves the valence edge, and this design may miss by another amount.", "quench_ps": 13.8, "partly_crystallised": false, "strongest_bragg_peak_of_the_cations": 0.323, "barriers_ev": {"electrons": null, "holes": 0.626}, "r2scan_gap_at_one_k_point_ev": 1.26, "largest_force_left_ev_angstrom": 0.07, "structure_from_learned_potential": {"lattice_angstrom": [[9.567, 5.524, 0.0], [-9.567, 5.524, 0.0], [0.0, 0.0, 49.342]], "sites_fractional": [["Ga", 0.0043, 0.5049, 0.5697], ["Ga", 0.1702, 0.8382, 0.5676], ["Ga", 0.994, 0.9975, 0.5686], ["Ga", 0.1674, 0.3365, 0.5691], ["Ga", 0.3341, 0.6673, 0.5719], ["Ga", 0.3324, 0.1677, 0.5693], ["Ga", 0.5046, 0.5022, 0.5665], ["Ga", 0.661, 0.835, 0.5665], ["Ga", 0.5004, 0.0028, 0.567], ["Ga", 0.6695, 0.3366, 0.5707], ["Ga", 0.8321, 0.6681, 0.5663], ["Ga", 0.8345, 0.1714, 0.5703], ["N", 0.1688, 0.6696, 0.5559], ["N", 0.3341, 0.0051, 0.5549], ["N", 0.1638, 0.1659, 0.5566], ["N", 0.3345, 0.5005, 0.5557], ["N", 0.4948, 0.8334, 0.5547], ["N", 0.5016, 0.3315, 0.556], ["N", 0.6679, 0.6711, 0.554], ["N", 0.832, 0.0039, 0.5558], ["N", 0.67, 0.1721, 0.5561], ["N", 0.8342, 0.5004, 0.556], ["N", 0.0006, 0.8357, 0.5552], ["N", 0.0009, 0.3363, 0.5565], ["Ga", 0.1675, 0.6667, 0.5166], ["Ga", 0.3334, 0.0008, 0.5157], ["Ga", 0.1666, 0.1668, 0.5166], ["Ga", 0.3331, 0.5007, 0.5164], ["Ga", 0.4981, 0.8324, 0.5158], ["Ga", 0.5005, 0.3324, 0.5163], ["Ga", 0.6667, 0.6673, 0.5151], ["Ga", 0.8334, 0.0011, 0.5161], ["Ga", 0.6677, 0.1679, 0.5164], ["Ga", 0.8335, 0.4991, 0.5163], ["Ga", 0.0005, 0.834, 0.5158], ["Ga", 0.0, 0.3337, 0.5166], ["N", 0.0, 0.5, 0.503], ["N", 0.1667, 0.8333, 0.503], ["N", 0.0, 0.0, 0.503], ["N", 0.1667, 0.3333, 0.503], ["N", 0.3333, 0.6667, 0.503], ["N", 0.3333, 0.1667, 0.503], ["N", 0.5, 0.5, 0.503], ["N", 0.6667, 0.8333, 0.503], ["N", 0.5, 0.0, 0.503], ["N", 0.6667, 0.3333, 0.503], ["N", 0.8333, 0.6667, 0.503], ["N", 0.8333, 0.1667, 0.503], ["Ga", 0.0, 0.5, 0.4634], ["Ga", 0.1667, 0.8333, 0.4634], ["Ga", 0.0, 0.0, 0.4634], ["Ga", 0.1667, 0.3333, 0.4634], ["Ga", 0.3333, 0.6667, 0.4634], ["Ga", 0.3333, 0.1667, 0.4634], ["Ga", 0.5, 0.5, 0.4634], ["Ga", 0.6667, 0.8333, 0.4634], ["Ga", 0.5, 0.0, 0.4634], ["Ga", 0.6667, 0.3333, 0.4634], ["Ga", 0.8333, 0.6667, 0.4634], ["Ga", 0.8333, 0.1667, 0.4634], ["N", 0.1667, 0.6667, 0.4504], ["N", 0.3333, 1.0, 0.4504], ["N", 0.1667, 0.1667, 0.4504], ["N", 0.3333, 0.5, 0.4504], ["N", 0.5, 0.8333, 0.4504], ["N", 0.5, 0.3333, 0.4504], ["N", 0.6667, 0.6667, 0.4504], ["N", 0.8333, 1.0, 0.4504], ["N", 0.6667, 0.1667, 0.4504], ["N", 0.8333, 0.5, 0.4504], ["N", 0.0, 0.8333, 0.4504], ["N", 1.0, 0.3333, 0.4504], ["Ga", 0.1667, 0.6667, 0.4107], ["Ga", 0.3333, 1.0, 0.4107], ["Ga", 0.1667, 0.1667, 0.4107], ["Ga", 0.3333, 0.5, 0.4107], ["Ga", 0.5, 0.8333, 0.4107], ["Ga", 0.5, 0.3333, 0.4107], ["Ga", 0.6667, 0.6667, 0.4107], ["Ga", 0.8333, 1.0, 0.4107], ["Ga", 0.6667, 0.1667, 0.4107], ["Ga", 0.8333, 0.5, 0.4107], ["Ga", 0.0, 0.8333, 0.4107], ["Ga", 1.0, 0.3333, 0.4107], ["N", 0.0, 0.5, 0.3978], ["N", 0.1667, 0.8333, 0.3978], ["N", 0.0, 0.0, 0.3978], ["N", 0.1667, 0.3333, 0.3978], ["N", 0.3333, 0.6667, 0.3978], ["N", 0.3333, 0.1667, 0.3978], ["N", 0.5, 0.5, 0.3978], ["N", 0.6667, 0.8333, 0.3978], ["N", 0.5, 0.0, 0.3978], ["N", 0.6667, 0.3333, 0.3978], ["N", 0.8333, 0.6667, 0.3978], ["N", 0.8333, 0.1667, 0.3978], ["Ga", 0.0, 0.5, 0.3581], ["Ga", 0.1667, 0.8333, 0.3581], ["Ga", 0.0, 0.0, 0.3581], ["Ga", 0.1667, 0.3333, 0.3581], ["Ga", 0.3333, 0.6667, 0.3581], ["Ga", 0.3333, 0.1667, 0.3581], ["Ga", 0.5, 0.5, 0.3581], ["Ga", 0.6667, 0.8333, 0.3581], ["Ga", 0.5, 0.0, 0.3581], ["Ga", 0.6667, 0.3333, 0.3581], ["Ga", 0.8333, 0.6667, 0.3581], ["Ga", 0.8333, 0.1667, 0.3581], ["N", 0.1667, 0.6667, 0.3451], ["N", 0.3333, 1.0, 0.3451], ["N", 0.1667, 0.1667, 0.3451], ["N", 0.3333, 0.5, 0.3451], ["N", 0.5, 0.8333, 0.3451], ["N", 0.5, 0.3333, 0.3451], ["N", 0.6667, 0.6667, 0.3451], ["N", 0.8333, 1.0, 0.3451], ["N", 0.6667, 0.1667, 0.3451], ["N", 0.8333, 0.5, 0.3451], ["N", 0.0, 0.8333, 0.3451], ["N", 1.0, 0.3333, 0.3451], ["H", 0.3333, 1.0, 0.3244], ["H", 0.1667, 0.1667, 0.3244], ["H", 0.3333, 0.5, 0.3244], ["H", 0.5, 0.8333, 0.3244], ["H", 0.6667, 0.6667, 0.3244], ["H", 0.6667, 0.1667, 0.3244], ["H", 0.8333, 0.5, 0.3244], ["H", 0.0, 0.8333, 0.3244], ["H", 1.0, 0.3333, 0.3244], ["Ga", 0.9907, 0.493, 0.0012], ["Ga", 0.1644, 0.8359, 0.9957], ["Ga", 0.0007, 0.0016, 0.0015], ["Ga", 0.1658, 0.3395, 0.9983], ["Ga", 0.3404, 0.6666, 1.0], ["Ga", 0.3351, 0.1684, 0.0026], ["Ga", 0.5009, 0.498, 0.0016], ["Ga", 0.6706, 0.8323, 0.9993], ["Ga", 0.5009, 0.9968, 0.0], ["Ga", 0.6647, 0.3297, 0.9994], ["Ga", 0.8299, 0.6648, 0.9972], ["Ga", 0.8247, 0.1615, 0.9994], ["N", 0.1663, 0.6663, 0.01], ["N", 0.3305, 0.9954, 0.0122], ["N", 0.1672, 0.171, 0.0131], ["N", 0.3335, 0.4999, 0.0135], ["N", 0.5032, 0.8324, 0.0129], ["N", 0.5021, 0.3326, 0.0141], ["N", 0.6669, 0.6666, 0.0134], ["N", 0.8327, 0.9984, 0.0135], ["N", 0.661, 0.1642, 0.0138], ["N", 0.8287, 0.4983, 0.013], ["N", 0.0011, 0.8324, 0.0121], ["N", 0.9961, 0.3303, 0.0134], ["Ga", 0.1668, 0.6674, 0.0514], ["Ga", 0.3325, 0.9983, 0.0521], ["Ga", 0.1664, 0.1678, 0.0526], ["Ga", 0.333, 0.4996, 0.0527], ["Ga", 0.5011, 0.8333, 0.0525], ["Ga", 0.5012, 0.3336, 0.0532], ["Ga", 0.6676, 0.6673, 0.0524], ["Ga", 0.8329, 0.9998, 0.0526], ["Ga", 0.6662, 0.1668, 0.0527], ["Ga", 0.8321, 0.5, 0.0523], ["Ga", 0.0003, 0.8325, 0.0517], ["Ga", 0.9997, 0.3325, 0.0524], ["N", 0.0, 0.5, 0.0656], ["N", 0.1667, 0.8333, 0.0656], ["N", 0.0, 0.0, 0.0656], ["N", 0.1667, 0.3333, 0.0656], ["N", 0.3333, 0.6667, 0.0656], ["N", 0.3333, 0.1667, 0.0656], ["N", 0.5, 0.5, 0.0656], ["N", 0.6667, 0.8333, 0.0656], ["N", 0.5, 0.0, 0.0656], ["N", 0.6667, 0.3333, 0.0656], ["N", 0.8333, 0.6667, 0.0656], ["N", 0.8333, 0.1667, 0.0656], ["Ga", 0.0, 0.5, 0.1053], ["Ga", 0.1667, 0.8333, 0.1053], ["Ga", 0.0, 0.0, 0.1053], ["Ga", 0.1667, 0.3333, 0.1053], ["Ga", 0.3333, 0.6667, 0.1053], ["Ga", 0.3333, 0.1667, 0.1053], ["Ga", 0.5, 0.5, 0.1053], ["Ga", 0.6667, 0.8333, 0.1053], ["Ga", 0.5, 0.0, 0.1053], ["Ga", 0.6667, 0.3333, 0.1053], ["Ga", 0.8333, 0.6667, 0.1053], ["Ga", 0.8333, 0.1667, 0.1053], ["N", 0.1667, 0.6667, 0.1182], ["N", 0.3333, 1.0, 0.1182], ["N", 0.1667, 0.1667, 0.1182], ["N", 0.3333, 0.5, 0.1182], ["N", 0.5, 0.8333, 0.1182], ["N", 0.5, 0.3333, 0.1182], ["N", 0.6667, 0.6667, 0.1182], ["N", 0.8333, 1.0, 0.1182], ["N", 0.6667, 0.1667, 0.1182], ["N", 0.8333, 0.5, 0.1182], ["N", 0.0, 0.8333, 0.1182], ["N", 1.0, 0.3333, 0.1182], ["Ga", 0.1667, 0.6667, 0.1579], ["Ga", 0.3333, 1.0, 0.1579], ["Ga", 0.1667, 0.1667, 0.1579], ["Ga", 0.3333, 0.5, 0.1579], ["Ga", 0.5, 0.8333, 0.1579], ["Ga", 0.5, 0.3333, 0.1579], ["Ga", 0.6667, 0.6667, 0.1579], ["Ga", 0.8333, 1.0, 0.1579], ["Ga", 0.6667, 0.1667, 0.1579], ["Ga", 0.8333, 0.5, 0.1579], ["Ga", 0.0, 0.8333, 0.1579], ["Ga", 1.0, 0.3333, 0.1579], ["N", 0.0, 0.5, 0.1709], ["N", 0.1667, 0.8333, 0.1709], ["N", 0.0, 0.0, 0.1709], ["N", 0.1667, 0.3333, 0.1709], ["N", 0.3333, 0.6667, 0.1709], ["N", 0.3333, 0.1667, 0.1709], ["N", 0.5, 0.5, 0.1709], ["N", 0.6667, 0.8333, 0.1709], ["N", 0.5, 0.0, 0.1709], ["N", 0.6667, 0.3333, 0.1709], ["N", 0.8333, 0.6667, 0.1709], ["N", 0.8333, 0.1667, 0.1709], ["Ga", 0.0, 0.5, 0.2105], ["Ga", 0.1667, 0.8333, 0.2105], ["Ga", 0.0, 0.0, 0.2105], ["Ga", 0.1667, 0.3333, 0.2105], ["Ga", 0.3333, 0.6667, 0.2105], ["Ga", 0.3333, 0.1667, 0.2105], ["Ga", 0.5, 0.5, 0.2105], ["Ga", 0.6667, 0.8333, 0.2105], ["Ga", 0.5, 0.0, 0.2105], ["Ga", 0.6667, 0.3333, 0.2105], ["Ga", 0.8333, 0.6667, 0.2105], ["Ga", 0.8333, 0.1667, 0.2105], ["N", 0.1667, 0.6667, 0.2235], ["N", 0.3333, 1.0, 0.2235], ["N", 0.1667, 0.1667, 0.2235], ["N", 0.3333, 0.5, 0.2235], ["N", 0.5, 0.8333, 0.2235], ["N", 0.5, 0.3333, 0.2235], ["N", 0.6667, 0.6667, 0.2235], ["N", 0.8333, 1.0, 0.2235], ["N", 0.6667, 0.1667, 0.2235], ["N", 0.8333, 0.5, 0.2235], ["N", 0.0, 0.8333, 0.2235], ["N", 1.0, 0.3333, 0.2235], ["H", 0.3333, 1.0, 0.2442], ["H", 0.1667, 0.1667, 0.2442], ["H", 0.3333, 0.5, 0.2442], ["H", 0.5, 0.8333, 0.2442], ["H", 0.6667, 0.6667, 0.2442], ["H", 0.6667, 0.1667, 0.2442], ["H", 0.8333, 0.5, 0.2442], ["H", 0.0, 0.8333, 0.2442], ["H", 1.0, 0.3333, 0.2442], ["Mg", 0.1907, 0.805, 0.6778], ["O", 0.4647, 0.1512, 0.9176], ["Sr", 0.0062, 0.0445, 0.7563], ["O", 0.2642, 0.4826, 0.6915], ["Mg", 0.9769, 0.9988, 0.889], ["Mg", 0.1807, 0.6975, 0.6236], ["N", 0.356, 0.7607, 0.8314], ["O", 0.3315, 0.3286, 0.9177], ["Mg", 0.5878, 0.4857, 0.8438], ["N", 0.8241, 0.6652, 0.9598], ["Mg", 0.9578, 0.5699, 0.7451], ["Sr", 0.3694, 0.6832, 0.8808], ["Mg", 0.4957, 0.3317, 0.9447], ["O", 0.5212, 0.6364, 0.7891], ["Sr", 1.0, 0.3441, 0.6388], ["O", 0.4952, 0.9849, 0.9622], ["Mg", 0.7608, 0.2633, 0.7157], ["O", 0.947, 0.1227, 0.9144], ["Sr", 0.5363, 0.5966, 0.6836], ["O", 0.0104, 0.0108, 0.9633], ["Mg", 0.1371, 0.2781, 0.9043], ["Mg", 0.8414, 0.7462, 0.7298], ["Mg", 0.2365, 0.7585, 0.7586], ["Mg", 0.6472, 0.6496, 0.946], ["Mg", 0.461, 0.9199, 0.8066], ["Mg", 0.4819, 0.0502, 0.7304], ["Mg", 0.5352, 0.2324, 0.8326], ["N", 0.3332, 0.6597, 0.6097], ["O", 0.8779, 0.3542, 0.6829], ["O", 0.9838, 0.4893, 0.9624], ["O", 0.1738, 0.3333, 0.607], ["O", 0.4929, 0.6358, 0.9176], ["O", 0.8292, 0.6724, 0.6039], ["N", 0.3225, 0.986, 0.7001], ["O", 0.7567, 0.5965, 0.7002], ["Mg", 0.8536, 0.5307, 0.6222], ["O", 0.4794, 0.5072, 0.734], ["O", 0.3902, 0.044, 0.8205], ["Mg", 0.1466, 0.1567, 0.6199], ["O", 0.8796, 0.3662, 0.7523], ["Mg", 0.3537, 0.4961, 0.7692], ["N", 0.1333, 0.9141, 0.7654], ["O", 0.8502, 0.7591, 0.8106], ["N", 0.9936, 0.6906, 0.653], ["O", 0.6807, 0.3468, 0.6096], ["Mg", 0.1447, 0.8915, 0.7244], ["Mg", 0.4906, 0.8467, 0.6236], ["O", 0.3453, 0.6704, 0.9612], ["N", 0.1673, 0.3506, 0.9598], ["Mg", 0.0908, 0.434, 0.7687], ["Mg", 0.797, 0.9846, 0.6227], ["Mg", 0.7725, 0.0735, 0.8919], ["O", 0.4975, 0.4885, 0.9646], ["O", 0.7852, 0.5734, 0.7568], ["O", 0.0663, 0.7164, 0.831], ["O", 0.5824, 0.2678, 0.7211], ["O", 0.1564, 0.1485, 0.8776], ["Mg", 0.8463, 0.0135, 0.9482], ["O", 0.6494, 0.8308, 0.6036], ["Mg", 0.0236, 0.7751, 0.7945], ["Mg", 0.9603, 0.4186, 0.892], ["N", 0.6918, 0.4186, 0.8162], ["Mg", 0.4958, 0.3254, 0.6261], ["O", 0.5252, 0.5043, 0.6034], ["N", 0.433, 0.9384, 0.7664], ["O", 0.6561, 0.4824, 0.915], ["Mg", 0.2546, 0.863, 0.8451], ["O", 0.3392, 0.1718, 0.9649], ["Mg", 0.6495, 0.1523, 0.9447], ["Mg", 0.3506, 0.5017, 0.9453], ["Mg", 0.1939, 0.5751, 0.7128], ["O", 0.9796, 0.9868, 0.6074], ["Sr", 0.8089, 0.0168, 0.6853], ["Mg", 0.7122, 0.6781, 0.7816], ["O", 0.5004, 0.0112, 0.6039], ["O", 0.7713, 0.8326, 0.7542], ["O", 0.324, 0.1652, 0.6078], ["Mg", 0.794, 0.8152, 0.8442], ["Mg", 0.8791, 0.7616, 0.6755], ["N", 0.9775, 0.9158, 0.7061], ["Mg", 0.7723, 0.4131, 0.7809], ["Mg", 0.1361, 0.0667, 0.6863], ["O", 0.8288, 0.1682, 0.6082], ["O", 0.6518, 0.0005, 0.6491], ["O", 0.0811, 0.1638, 0.6574], ["O", 0.0643, 0.6135, 0.7798], ["Mg", 0.2878, 0.3725, 0.7227], ["O", 0.2922, 0.2408, 0.6981], ["O", 0.3356, 0.8506, 0.6496], ["Mg", 0.4125, 0.6231, 0.8204], ["Mg", 0.3554, 0.4951, 0.6178], ["Mg", 0.3476, 0.0162, 0.9502], ["O", 0.7707, 0.257, 0.8952], ["O", 0.9736, 0.8418, 0.9074], ["Mg", 0.3483, 0.0094, 0.6245], ["Mg", 0.3358, 0.1906, 0.8917], ["Mg", 0.3202, 0.0229, 0.7826], ["Sr", 0.5434, 0.7986, 0.7494], ["O", 0.4213, 0.4242, 0.6499], ["Mg", 0.9968, 0.822, 0.6205], ["N", 0.1688, 0.8341, 0.9539], ["Mg", 0.6308, 0.3164, 0.8941], ["Mg", 0.4597, 0.0036, 0.8965], ["Mg", 0.1147, 0.7832, 0.9084], ["Sr", 0.2136, 0.3273, 0.8448], ["O", 0.8217, 0.9689, 0.8651], ["O", 0.9635, 0.5809, 0.907], ["Mg", 0.4938, 0.4853, 0.8946], ["O", 0.499, 0.1676, 0.6521], ["Mg", 0.2514, 0.3334, 0.6698], ["N", 0.8085, 0.155, 0.9624], ["O", 0.7572, 0.6405, 0.8618], ["Mg", 0.1634, 0.6523, 0.9573], ["O", 0.215, 0.4755, 0.804], ["O", 0.1705, 0.3157, 0.7548], ["O", 0.7413, 0.7867, 0.6547], ["O", 0.0082, 0.5181, 0.6073], ["N", 0.0866, 0.6769, 0.7141], ["O", 0.5865, 0.951, 0.9091], ["Mg", 0.9876, 0.8382, 0.9485], ["Mg", 0.9807, 0.3171, 0.953], ["O", 0.6354, 0.0426, 0.7098], ["Mg", 0.4951, 0.9959, 0.6737], ["O", 0.2779, 0.8672, 0.8847], ["Mg", 0.163, 0.6214, 0.8147], ["Mg", 0.6514, 0.1597, 0.626], ["O", 0.1736, 0.8559, 0.6051], ["Mg", 0.9225, 0.5499, 0.6861], ["Mg", 0.1807, 0.1834, 0.9532], ["Mg", 0.8585, 0.6045, 0.833], ["Mg", 0.6283, 0.4599, 0.7297], ["Mg", 0.5176, 0.8289, 0.9428], ["Mg", 0.8233, 0.4988, 0.9453], ["O", 0.4457, 0.541, 0.8535], ["Mg", 0.6718, 0.6828, 0.6191], ["O", 0.1337, 0.4246, 0.8825], ["N", 0.491, 0.3066, 0.8661], ["O", 0.2778, 0.6063, 0.7487], ["O", 0.6585, 0.3237, 0.9611], ["Mg", 0.4382, 0.1968, 0.6902], ["O", 0.6773, 0.8333, 0.961], ["Mg", 0.8277, 0.6465, 0.8982]]}, "structure_after_r2scan": {"lattice_angstrom": [[9.567, 5.524, 0.0], [-9.567, 5.524, 0.0], [0.0, 0.0, 49.342]], "sites_fractional": [["Ga", 0.0049, 0.5032, 0.5696], ["Ga", 0.1703, 0.8364, 0.5676], ["Ga", 0.9938, 0.9952, 0.5684], ["Ga", 0.1672, 0.3345, 0.5691], ["Ga", 0.335, 0.665, 0.5718], ["Ga", 0.3325, 0.1653, 0.5692], ["Ga", 0.5051, 0.4998, 0.5666], ["Ga", 0.6614, 0.8329, 0.5663], ["Ga", 0.5005, 0.0011, 0.567], ["Ga", 0.6699, 0.3351, 0.5706], ["Ga", 0.8324, 0.6665, 0.5664], ["Ga", 0.8346, 0.1703, 0.5699], ["N", 0.1694, 0.6683, 0.5561], ["N", 0.3342, 0.0029, 0.555], ["N", 0.1639, 0.164, 0.5567], ["N", 0.3349, 0.4982, 0.5558], ["N", 0.4957, 0.8323, 0.5548], ["N", 0.5017, 0.3293, 0.5561], ["N", 0.6682, 0.6689, 0.5541], ["N", 0.8322, 0.0025, 0.5558], ["N", 0.6698, 0.1706, 0.5561], ["N", 0.8348, 0.4992, 0.5562], ["N", 0.0009, 0.8339, 0.5553], ["N", 0.0014, 0.3351, 0.5564], ["Ga", 0.1676, 0.6667, 0.5166], ["Ga", 0.3335, 0.0006, 0.5158], ["Ga", 0.1666, 0.1667, 0.5165], ["Ga", 0.3332, 0.5004, 0.5164], ["Ga", 0.4981, 0.8323, 0.5158], ["Ga", 0.5005, 0.3322, 0.5163], ["Ga", 0.6668, 0.6671, 0.5151], ["Ga", 0.8334, 0.001, 0.5161], ["Ga", 0.6676, 0.1678, 0.5164], ["Ga", 0.8335, 0.499, 0.5163], ["Ga", 0.0005, 0.8338, 0.5157], ["Ga", 0.0002, 0.3337, 0.5165], ["N", 0.0, 0.5, 0.503], ["N", 0.1667, 0.8333, 0.503], ["N", 0.0, 0.0, 0.503], ["N", 0.1667, 0.3333, 0.503], ["N", 0.3333, 0.6667, 0.503], ["N", 0.3333, 0.1667, 0.503], ["N", 0.5, 0.5, 0.503], ["N", 0.6667, 0.8333, 0.503], ["N", 0.5, 0.0, 0.503], ["N", 0.6667, 0.3333, 0.503], ["N", 0.8333, 0.6667, 0.503], ["N", 0.8333, 0.1667, 0.503], ["Ga", 0.0, 0.5, 0.4634], ["Ga", 0.1667, 0.8333, 0.4634], ["Ga", 0.0, 0.0, 0.4634], ["Ga", 0.1667, 0.3333, 0.4634], ["Ga", 0.3333, 0.6667, 0.4634], ["Ga", 0.3333, 0.1667, 0.4634], ["Ga", 0.5, 0.5, 0.4634], ["Ga", 0.6667, 0.8333, 0.4634], ["Ga", 0.5, 0.0, 0.4634], ["Ga", 0.6667, 0.3333, 0.4634], ["Ga", 0.8333, 0.6667, 0.4634], ["Ga", 0.8333, 0.1667, 0.4634], ["N", 0.1667, 0.6667, 0.4504], ["N", 0.3333, 1.0, 0.4504], ["N", 0.1667, 0.1667, 0.4504], ["N", 0.3333, 0.5, 0.4504], ["N", 0.5, 0.8333, 0.4504], ["N", 0.5, 0.3333, 0.4504], ["N", 0.6667, 0.6667, 0.4504], ["N", 0.8333, 1.0, 0.4504], ["N", 0.6667, 0.1667, 0.4504], ["N", 0.8333, 0.5, 0.4504], ["N", 0.0, 0.8333, 0.4504], ["N", 1.0, 0.3333, 0.4504], ["Ga", 0.1667, 0.6667, 0.4107], ["Ga", 0.3333, 1.0, 0.4107], ["Ga", 0.1667, 0.1667, 0.4107], ["Ga", 0.3333, 0.5, 0.4107], ["Ga", 0.5, 0.8333, 0.4107], ["Ga", 0.5, 0.3333, 0.4107], ["Ga", 0.6667, 0.6667, 0.4107], ["Ga", 0.8333, 1.0, 0.4107], ["Ga", 0.6667, 0.1667, 0.4107], ["Ga", 0.8333, 0.5, 0.4107], ["Ga", 0.0, 0.8333, 0.4107], ["Ga", 1.0, 0.3333, 0.4107], ["N", 0.0, 0.5, 0.3978], ["N", 0.1667, 0.8333, 0.3978], ["N", 0.0, 0.0, 0.3978], ["N", 0.1667, 0.3333, 0.3978], ["N", 0.3333, 0.6667, 0.3978], ["N", 0.3333, 0.1667, 0.3978], ["N", 0.5, 0.5, 0.3978], ["N", 0.6667, 0.8333, 0.3978], ["N", 0.5, 0.0, 0.3978], ["N", 0.6667, 0.3333, 0.3978], ["N", 0.8333, 0.6667, 0.3978], ["N", 0.8333, 0.1667, 0.3978], ["Ga", 0.0, 0.5, 0.3581], ["Ga", 0.1667, 0.8333, 0.3581], ["Ga", 0.0, 0.0, 0.3581], ["Ga", 0.1667, 0.3333, 0.3581], ["Ga", 0.3333, 0.6667, 0.3581], ["Ga", 0.3333, 0.1667, 0.3581], ["Ga", 0.5, 0.5, 0.3581], ["Ga", 0.6667, 0.8333, 0.3581], ["Ga", 0.5, 0.0, 0.3581], ["Ga", 0.6667, 0.3333, 0.3581], ["Ga", 0.8333, 0.6667, 0.3581], ["Ga", 0.8333, 0.1667, 0.3581], ["N", 0.1667, 0.6667, 0.3451], ["N", 0.3333, 1.0, 0.3451], ["N", 0.1667, 0.1667, 0.3451], ["N", 0.3333, 0.5, 0.3451], ["N", 0.5, 0.8333, 0.3451], ["N", 0.5, 0.3333, 0.3451], ["N", 0.6667, 0.6667, 0.3451], ["N", 0.8333, 1.0, 0.3451], ["N", 0.6667, 0.1667, 0.3451], ["N", 0.8333, 0.5, 0.3451], ["N", 0.0, 0.8333, 0.3451], ["N", 1.0, 0.3333, 0.3451], ["H", 0.3333, 1.0, 0.3244], ["H", 0.1667, 0.1667, 0.3244], ["H", 0.3333, 0.5, 0.3244], ["H", 0.5, 0.8333, 0.3244], ["H", 0.6667, 0.6667, 0.3244], ["H", 0.6667, 0.1667, 0.3244], ["H", 0.8333, 0.5, 0.3244], ["H", 0.0, 0.8333, 0.3244], ["H", 1.0, 0.3333, 0.3244], ["Ga", 0.9896, 0.4931, 0.002], ["Ga", 0.1633, 0.8354, 0.996], ["Ga", 0.0009, 0.001, 0.0011], ["Ga", 0.1651, 0.3379, 0.9987], ["Ga", 0.3404, 0.6656, 0.0003], ["Ga", 0.3348, 0.1671, 0.0027], ["Ga", 0.4994, 0.4963, 0.0016], ["Ga", 0.6697, 0.8314, 0.9993], ["Ga", 0.4997, 0.9957, 0.0003], ["Ga", 0.6642, 0.3297, 0.9998], ["Ga", 0.8279, 0.6638, 0.9971], ["Ga", 0.8236, 0.1602, 0.9994], ["N", 0.1667, 0.6661, 0.01], ["N", 0.3302, 0.9945, 0.0123], ["N", 0.1671, 0.1696, 0.0131], ["N", 0.333, 0.4991, 0.0136], ["N", 0.503, 0.832, 0.0129], ["N", 0.5013, 0.3318, 0.0142], ["N", 0.6651, 0.6655, 0.0132], ["N", 0.8327, 0.9973, 0.0132], ["N", 0.6603, 0.1635, 0.0138], ["N", 0.8276, 0.4982, 0.0132], ["N", 0.9999, 0.8316, 0.012], ["N", 0.995, 0.3296, 0.0134], ["Ga", 0.1669, 0.6675, 0.0516], ["Ga", 0.3325, 0.9982, 0.0522], ["Ga", 0.1663, 0.1676, 0.0526], ["Ga", 0.333, 0.4995, 0.0528], ["Ga", 0.5012, 0.8334, 0.0525], ["Ga", 0.5011, 0.3336, 0.0532], ["Ga", 0.6673, 0.6672, 0.0523], ["Ga", 0.833, 0.9996, 0.0525], ["Ga", 0.6661, 0.1668, 0.0527], ["Ga", 0.8318, 0.5001, 0.0525], ["Ga", 1.0, 0.8324, 0.0517], ["Ga", 0.9994, 0.3322, 0.0525], ["N", 0.0, 0.5, 0.0656], ["N", 0.1667, 0.8333, 0.0656], ["N", 0.0, 0.0, 0.0656], ["N", 0.1667, 0.3333, 0.0656], ["N", 0.3333, 0.6667, 0.0656], ["N", 0.3333, 0.1667, 0.0656], ["N", 0.5, 0.5, 0.0656], ["N", 0.6667, 0.8333, 0.0656], ["N", 0.5, 0.0, 0.0656], ["N", 0.6667, 0.3333, 0.0656], ["N", 0.8333, 0.6667, 0.0656], ["N", 0.8333, 0.1667, 0.0656], ["Ga", 0.0, 0.5, 0.1053], ["Ga", 0.1667, 0.8333, 0.1053], ["Ga", 0.0, 0.0, 0.1053], ["Ga", 0.1667, 0.3333, 0.1053], ["Ga", 0.3333, 0.6667, 0.1053], ["Ga", 0.3333, 0.1667, 0.1053], ["Ga", 0.5, 0.5, 0.1053], ["Ga", 0.6667, 0.8333, 0.1053], ["Ga", 0.5, 0.0, 0.1053], ["Ga", 0.6667, 0.3333, 0.1053], ["Ga", 0.8333, 0.6667, 0.1053], ["Ga", 0.8333, 0.1667, 0.1053], ["N", 0.1667, 0.6667, 0.1182], ["N", 0.3333, 1.0, 0.1182], ["N", 0.1667, 0.1667, 0.1182], ["N", 0.3333, 0.5, 0.1182], ["N", 0.5, 0.8333, 0.1182], ["N", 0.5, 0.3333, 0.1182], ["N", 0.6667, 0.6667, 0.1182], ["N", 0.8333, 1.0, 0.1182], ["N", 0.6667, 0.1667, 0.1182], ["N", 0.8333, 0.5, 0.1182], ["N", 0.0, 0.8333, 0.1182], ["N", 1.0, 0.3333, 0.1182], ["Ga", 0.1667, 0.6667, 0.1579], ["Ga", 0.3333, 1.0, 0.1579], ["Ga", 0.1667, 0.1667, 0.1579], ["Ga", 0.3333, 0.5, 0.1579], ["Ga", 0.5, 0.8333, 0.1579], ["Ga", 0.5, 0.3333, 0.1579], ["Ga", 0.6667, 0.6667, 0.1579], ["Ga", 0.8333, 1.0, 0.1579], ["Ga", 0.6667, 0.1667, 0.1579], ["Ga", 0.8333, 0.5, 0.1579], ["Ga", 0.0, 0.8333, 0.1579], ["Ga", 1.0, 0.3333, 0.1579], ["N", 0.0, 0.5, 0.1709], ["N", 0.1667, 0.8333, 0.1709], ["N", 0.0, 0.0, 0.1709], ["N", 0.1667, 0.3333, 0.1709], ["N", 0.3333, 0.6667, 0.1709], ["N", 0.3333, 0.1667, 0.1709], ["N", 0.5, 0.5, 0.1709], ["N", 0.6667, 0.8333, 0.1709], ["N", 0.5, 0.0, 0.1709], ["N", 0.6667, 0.3333, 0.1709], ["N", 0.8333, 0.6667, 0.1709], ["N", 0.8333, 0.1667, 0.1709], ["Ga", 0.0, 0.5, 0.2105], ["Ga", 0.1667, 0.8333, 0.2105], ["Ga", 0.0, 0.0, 0.2105], ["Ga", 0.1667, 0.3333, 0.2105], ["Ga", 0.3333, 0.6667, 0.2105], ["Ga", 0.3333, 0.1667, 0.2105], ["Ga", 0.5, 0.5, 0.2105], ["Ga", 0.6667, 0.8333, 0.2105], ["Ga", 0.5, 0.0, 0.2105], ["Ga", 0.6667, 0.3333, 0.2105], ["Ga", 0.8333, 0.6667, 0.2105], ["Ga", 0.8333, 0.1667, 0.2105], ["N", 0.1667, 0.6667, 0.2235], ["N", 0.3333, 1.0, 0.2235], ["N", 0.1667, 0.1667, 0.2235], ["N", 0.3333, 0.5, 0.2235], ["N", 0.5, 0.8333, 0.2235], ["N", 0.5, 0.3333, 0.2235], ["N", 0.6667, 0.6667, 0.2235], ["N", 0.8333, 1.0, 0.2235], ["N", 0.6667, 0.1667, 0.2235], ["N", 0.8333, 0.5, 0.2235], ["N", 0.0, 0.8333, 0.2235], ["N", 1.0, 0.3333, 0.2235], ["H", 0.3333, 1.0, 0.2442], ["H", 0.1667, 0.1667, 0.2442], ["H", 0.3333, 0.5, 0.2442], ["H", 0.5, 0.8333, 0.2442], ["H", 0.6667, 0.6667, 0.2442], ["H", 0.6667, 0.1667, 0.2442], ["H", 0.8333, 0.5, 0.2442], ["H", 0.0, 0.8333, 0.2442], ["H", 1.0, 0.3333, 0.2442], ["Mg", 0.1885, 0.7946, 0.6776], ["O", 0.4624, 0.142, 0.9178], ["Sr", 0.9994, 0.0308, 0.7555], ["O", 0.2544, 0.4675, 0.6912], ["Mg", 0.966, 0.98, 0.8875], ["Mg", 0.1828, 0.6935, 0.6232], ["N", 0.3518, 0.7486, 0.8314], ["O", 0.3171, 0.3085, 0.9177], ["Mg", 0.578, 0.466, 0.8433], ["N", 0.8198, 0.6618, 0.9596], ["Mg", 0.9496, 0.5539, 0.7459], ["Sr", 0.3805, 0.6848, 0.8808], ["Mg", 0.4958, 0.3278, 0.9446], ["O", 0.5144, 0.6191, 0.7891], ["Sr", 0.0007, 0.3409, 0.6388], ["O", 0.4942, 0.9832, 0.9623], ["Mg", 0.7551, 0.2498, 0.7157], ["O", 0.9313, 0.0999, 0.9126], ["Sr", 0.5286, 0.5876, 0.6835], ["O", 0.0121, 0.0102, 0.9629], ["Mg", 0.1214, 0.258, 0.9031], ["Mg", 0.8354, 0.7331, 0.7296], ["Mg", 0.2273, 0.7404, 0.7573], ["Mg", 0.6421, 0.6455, 0.9457], ["Mg", 0.4489, 0.9041, 0.8056], ["Mg", 0.4731, 0.0342, 0.7295], ["Mg", 0.5205, 0.2125, 0.832], ["N", 0.3357, 0.6561, 0.6097], ["O", 0.8786, 0.3484, 0.6841], ["O", 0.983, 0.4907, 0.9634], ["O", 0.173, 0.3287, 0.6071], ["O", 0.4877, 0.62, 0.9173], ["O", 0.8302, 0.6708, 0.6041], ["N", 0.3136, 0.9773, 0.6995], ["O", 0.7518, 0.5845, 0.6999], ["Mg", 0.854, 0.528, 0.622], ["O", 0.4748, 0.4969, 0.7336], ["O", 0.3758, 0.0265, 0.8193], ["Mg", 0.1459, 0.1511, 0.6195], ["O", 0.873, 0.3499, 0.7523], ["Mg", 0.3454, 0.4798, 0.7696], ["N", 0.1213, 0.8968, 0.7651], ["O", 0.8419, 0.7371, 0.81], ["N", 0.9925, 0.6846, 0.6533], ["O", 0.6808, 0.3442, 0.6097], ["Mg", 0.1362, 0.8766, 0.7242], ["Mg", 0.4929, 0.8438, 0.6233], ["O", 0.3451, 0.6679, 0.9614], ["N", 0.1649, 0.3472, 0.9604], ["Mg", 0.0838, 0.4184, 0.7691], ["Mg", 0.799, 0.9864, 0.6216], ["Mg", 0.7587, 0.0518, 0.8906], ["O", 0.4935, 0.4834, 0.9646], ["O", 0.7755, 0.555, 0.7565], ["O", 0.0584, 0.6988, 0.8312], ["O", 0.577, 0.2547, 0.7215], ["O", 0.1457, 0.1316, 0.8765], ["Mg", 0.8463, 0.0111, 0.948], ["O", 0.6519, 0.8294, 0.6035], ["Mg", 0.018, 0.7584, 0.7945], ["Mg", 0.9462, 0.4017, 0.8902], ["N", 0.6811, 0.3951, 0.8158], ["Mg", 0.4963, 0.3219, 0.6261], ["O", 0.526, 0.5011, 0.6035], ["N", 0.4232, 0.9207, 0.7653], ["O", 0.6468, 0.4672, 0.9147], ["Mg", 0.2466, 0.8486, 0.845], ["O", 0.34, 0.1682, 0.9652], ["Mg", 0.6484, 0.1538, 0.9458], ["Mg", 0.3463, 0.4965, 0.9453], ["Mg", 0.1766, 0.5511, 0.7127], ["O", 0.978, 0.9821, 0.6072], ["Sr", 0.8068, 0.0047, 0.6847], ["Mg", 0.7051, 0.6617, 0.7809], ["O", 0.5003, 0.0081, 0.604], ["O", 0.7631, 0.8176, 0.754], ["O", 0.3245, 0.1617, 0.6078], ["Mg", 0.784, 0.7912, 0.8433], ["Mg", 0.8741, 0.7524, 0.6754], ["N", 0.9719, 0.9051, 0.7063], ["Mg", 0.7538, 0.3873, 0.7795], ["Mg", 0.137, 0.0535, 0.6864], ["O", 0.83, 0.1685, 0.6079], ["O", 0.6546, 0.9988, 0.6484], ["O", 0.0792, 0.1507, 0.6572], ["O", 0.0602, 0.5995, 0.7799], ["Mg", 0.2825, 0.3608, 0.7227], ["O", 0.29, 0.2315, 0.6981], ["O", 0.3369, 0.8446, 0.6496], ["Mg", 0.4081, 0.6104, 0.8205], ["Mg", 0.3552, 0.4899, 0.6176], ["Mg", 0.345, 0.0115, 0.9497], ["O", 0.7573, 0.2374, 0.8931], ["O", 0.9643, 0.8254, 0.9067], ["Mg", 0.3485, 0.0056, 0.6247], ["Mg", 0.3238, 0.1729, 0.8912], ["Mg", 0.3093, 0.0062, 0.7812], ["Sr", 0.5338, 0.778, 0.7489], ["O", 0.4173, 0.4165, 0.6498], ["Mg", 0.9985, 0.819, 0.6206], ["N", 0.1652, 0.8302, 0.9539], ["Mg", 0.6216, 0.3022, 0.8933], ["Mg", 0.4553, 0.997, 0.8954], ["Mg", 0.1054, 0.7677, 0.908], ["Sr", 0.2051, 0.3164, 0.8445], ["O", 0.8086, 0.9452, 0.8638], ["O", 0.9522, 0.5628, 0.9072], ["Mg", 0.483, 0.4682, 0.8944], ["O", 0.4982, 0.1623, 0.6522], ["Mg", 0.2475, 0.3208, 0.6695], ["N", 0.809, 0.1538, 0.9621], ["O", 0.7495, 0.6179, 0.861], ["Mg", 0.1637, 0.651, 0.9581], ["O", 0.2091, 0.4612, 0.8042], ["O", 0.1651, 0.2993, 0.7552], ["O", 0.7319, 0.7735, 0.6556], ["O", 0.0092, 0.5154, 0.6073], ["N", 0.0812, 0.6646, 0.715], ["O", 0.5683, 0.9243, 0.9066], ["Mg", 0.984, 0.8345, 0.9478], ["Mg", 0.981, 0.3206, 0.9543], ["O", 0.6291, 0.0307, 0.7087], ["Mg", 0.4969, 0.9917, 0.673], ["O", 0.2705, 0.8585, 0.8848], ["Mg", 0.1592, 0.6083, 0.8148], ["Mg", 0.6519, 0.1569, 0.6257], ["O", 0.1745, 0.8524, 0.6053], ["Mg", 0.9172, 0.542, 0.6865], ["Mg", 0.1853, 0.1845, 0.9525], ["Mg", 0.8493, 0.5816, 0.8318], ["Mg", 0.6219, 0.4474, 0.729], ["Mg", 0.5144, 0.8279, 0.9431], ["Mg", 0.8227, 0.4962, 0.9453], ["O", 0.4397, 0.5266, 0.8536], ["Mg", 0.6717, 0.6802, 0.6192], ["O", 0.1187, 0.4055, 0.8818], ["N", 0.4797, 0.2875, 0.8657], ["O", 0.267, 0.5859, 0.7483], ["O", 0.6585, 0.323, 0.9617], ["Mg", 0.4357, 0.1881, 0.6902], ["O", 0.6743, 0.8311, 0.9609], ["Mg", 0.8183, 0.6299, 0.8975]]}, "definitions": "The barrier for holes is the channel's valence edge less the insulator's, and that for electrons is the insulator's conduction edge less the channel's. By our own rule, the glass's valence edge passes over one filled level for every 20 anions, which in oxides usually puts it 0.2 to 0.7 eV under the highest, and with nitrogen can put it further. Its conduction edge passes over up to as many empty levels that are spread over fewer than ten atoms.", "run_times": ["r²SCAN and HSE06 on the channel's crystal (4 atoms): 11 s on 16 vCPUs (Intel Xeon).", "melt, quench and vibrations of the glass with PET-MAD, 6 runs (132 atoms): 2,327 to 2,638 s each on 4 vCPUs (AMD EPYC).", "r²SCAN relaxation of the glass in the DFT code, 6 runs (132 atoms): 202 to 962 s each on 16 vCPUs (AMD EPYC, Intel Xeon).", "levels of the glass in the DFT code, once with HSE06 and twice with dielectric-dependent PBE0, 6 runs (132 atoms): 312 to 598 s each on 16 vCPUs (AMD EPYC, Intel Xeon).", "melt and quench of the insulator on the channel with PET-MAD, 10 runs (310 atoms): 748 to 3,201 s each on 16 vCPUs (AMD EPYC, Intel Xeon).", "r²SCAN relaxation of the stack in the DFT code, 10 runs (400 atoms): 369 to 1,045 s each on 16 vCPUs (AMD EPYC)."]}